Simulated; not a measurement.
{"material": "amorphous SiO₂/largely crystalline HfO₂ with an oxide layer of 50% Mo and 50% Zr", "family": "dipole layers between amorphous silica and largely crystalline hafnia", "design": {"dopant": "Zr", "codopant": "Mo", "share": 50}, "added_cations_1e14_per_cm2": {"Mo": 3.63, "Zr": 3.63}, "method": "Learned potentials made this structure. NEP89 quenched the two films, and PET-MAD relaxed them, and then, with every mass set to 25 u, melted the middle of the stack at 5000 K, held it at 3200 K for 4.5 ps, cooled it to 1400 K in 9 ps and then to 100 K, and relaxed it. r²SCAN at 500 eV (PAW, Γ point, dipole correction) then relaxed it for up to 12 steps, towards 0.12 eV/Å. Atoms tagged 0 stayed where the potentials put them, and those tagged 2 moved as one body. The undoped stacks' and crystalline oxides' values were calculated beforehand in the DFT code, with the same PAW files. A threshold shift is the vacuum step of a blank, which is the same stack with a layer of HfO₂, less this stack's.", "check_against_measurements": "This method missed its check: for six elements, differences between mean shifts were 0.32 V off, where 0.25 was allowed and predicting no change gives 0.44. That supports a large change's direction, and not its size. The other quantities are unchecked. No measured shift was compared for Mo. No measured shift was compared for Zr.", "limits": "There is no silicon channel, gate metal or fixed charge, and the layer was put at the interface by hand. The potentials have no explicit long-range electrostatics. PET-MAD's energies favour large dipoles more than r²SCAN's do, so it probably exaggerates differences between layers. The slab's free faces can set its gap. The melt's height is fixed by an assumed volume for each oxide, which the added thickness mostly repeats.", "note": "This is one small glass. Its step scatters from glass to glass by 0.6 to 1.2 V, depending on the layer, so only the mean of many is a prediction. A state's shares are as the DFT code divides it among the atoms, and another division would give other shares.", "zero_of_the_shifts": "The blank only adds HfO₂ to HfO₂, which should shift nothing, yet its vacuum step lies 0.26 ± 0.05 V from that of the stack with no layer, for an unknown cause. So the zero of these shifts is unsure by about that much, and those from the blank were mostly more negative than the measured ones. This layer's mean shift is negative from the blank and positive from the stack with no layer, so the calculation doesn't show which way it moves a threshold.", "threshold_shift_of_all_cells_V": {"mean": -0.153, "standard_error": 0.071, "cells": 123, "mean_from_the_stack_with_no_layer": 0.115}, "r2SCAN": {"vacuum_step_hafnia_less_silica_eV": -2.624, "slab_gap_eV": 2.082, "highest_filled_state_shares": {"O": 0.96, "Si": 0.03, "Hf": 0.0, "Mo": 0.0, "Zr": 0.01}, "lowest_empty_state_shares": {"O": 0.39, "Si": 0.0, "Hf": 0.03, "Mo": 0.58, "Zr": 0.0}, "threshold_shift_V": 1.533, "largest_force_left_eV_per_angstrom": 0.388, "dopants": {"Mo": {"effective_coordination_number": 4.57, "oxygen_bond_angstrom": 1.835, "share_of_its_oxygens_on_Si": 0.05, "share_of_its_oxygens_on_Hf": 0.7}, "Zr": {"effective_coordination_number": 5.14, "oxygen_bond_angstrom": 2.046, "share_of_its_oxygens_on_Si": 0.24, "share_of_its_oxygens_on_Hf": 0.67}}, "Si_O_Si_bridges": 44, "oxygens_on_one_Si": 8, "O_O_bonds": 0}, "structure_from_the_learned_potentials": {"cell_angstrom": [10.5, 10.5, 30.0], "elements": "O O O Si O O Si Si O O O O O O Si O O Si Si O O O Si O O Si Si Si Si O O O Si Si O O O O O O O O O Si O Si O O O O O O Si Si Si O Si O Si O Si O O Si O Si Si O O O O O O O Hf Hf O O O Hf O O O Hf O Hf Hf O O O O Hf O Hf O O Hf O Hf O Hf O O Hf O Hf O O O O O O Hf O O O O Hf Hf Hf O O O O O Hf O Hf O O O Hf Hf Hf O O Hf O Hf O O O O O Mo O O O Zr O Zr O O O O O O Mo O Zr O Mo O O O O O Mo O Zr O O", "tags": "0101010001001100011110011111000000101000011100110011001110000000111100112121111221111222211111112111122221221222211122112221111212112112212211211111111111111111111111111111", "positions_angstrom": [[1.491, 1.993, 8.692], [2.535, 3.78, 10.293], [9.067, 2.102, 5.187], [1.972, 8.257, 16.448], [9.126, 8.83, 7.344], [2.619, 5.702, 12.082], [10.117, 4.784, 8.068], [3.852, 3.66, 6.356], [1.049, 8.034, 7.411], [3.314, 8.088, 12.575], [8.272, 7.332, 5.344], [5.706, 0.946, 7.914], [7.498, 2.129, 9.604], [0.212, 10.166, 8.776], [5.2, 6.271, 6.97], [8.322, 10.027, 5.149], [3.523, 3.583, 7.916], [0.776, 0.879, 9.64], [2.126, 4.191, 11.793], [0.518, 4.251, 12.005], [8.977, 8.893, 11.494], [2.605, 4.09, 5.443], [10.39, 8.672, 8.347], [1.916, 0.175, 10.582], [9.176, 6.18, 11.539], [8.554, 2.045, 10.85], [7.691, 9.851, 11.242], [9.691, 4.67, 11.213], [1.323, 4.971, 5.818], [8.034, 4.657, 5.54], [4.728, 7.453, 5.964], [4.507, 6.543, 8.418], [7.152, 0.854, 8.665], [3.943, 8.838, 6.26], [2.64, 7.321, 10.04], [4.949, 4.838, 6.266], [10.076, 4.676, 9.638], [9.481, 3.463, 7.364], [6.614, 1.457, 5.468], [8.233, 0.871, 7.446], [0.058, 4.29, 5.078], [7.332, 10.048, 9.639], [2.822, 3.238, 12.863], [3.804, 7.946, 9.119], [1.112, 4.947, 7.446], [1.286, 8.006, 5.798], [10.036, 1.62, 10.345], [3.873, 1.545, 9.665], [4.82, 10.1, 5.833], [6.773, 6.34, 7.231], [8.584, 3.524, 11.508], [10.118, 7.663, 9.555], [9.26, 3.594, 5.747], [5.319, 1.043, 6.323], [2.886, 2.734, 9.128], [0.545, 8.43, 15.706], [3.557, 0.216, 10.557], [9.29, 6.03, 7.429], [9.034, 8.709, 5.72], [0.013, 8.662, 5.07], [8.076, 6.075, 6.347], [2.578, 8.879, 5.41], [1.52, 6.485, 5.321], [8.101, 0.973, 5.823], [4.131, 0.41, 12.046], [2.338, 7.221, 11.653], [9.872, 7.606, 11.152], [1.794, 6.994, 17.445], [3.565, 8.89, 7.839], [4.25, 2.17, 5.927], [4.261, 9.248, 10.11], [8.014, 0.85, 11.816], [6.904, 5.418, 24.223], [10.069, 0.604, 15.568], [4.192, 5.655, 24.323], [4.048, 5.449, 20.618], [8.44, 10.262, 19.598], [3.337, 9.416, 22.236], [0.058, 3.557, 17.276], [4.309, 1.753, 24.363], [8.216, 0.304, 24.365], [3.521, 7.984, 16.007], [5.8, 0.16, 20.879], [3.793, 0.496, 16.226], [4.177, 2.276, 15.715], [6.974, 7.346, 23.537], [1.41, 3.611, 22.754], [5.271, 7.368, 24.756], [10.49, 3.536, 24.342], [6.502, 9.157, 12.042], [0.434, 10.368, 20.802], [3.832, 6.138, 17.078], [0.398, 5.611, 19.225], [9.96, 9.618, 16.89], [8.373, 1.319, 21.926], [5.526, 10.452, 17.215], [9.567, 9.126, 24.158], [5.979, 8.884, 19.11], [9.577, 1.55, 20.223], [2.535, 3.987, 21.042], [6.54, 0.409, 18.99], [8.033, 8.104, 24.93], [8.319, 6.228, 22.392], [9.182, 5.155, 23.917], [5.699, 2.002, 22.93], [3.498, 2.472, 19.835], [2.723, 2.162, 23.281], [4.902, 5.442, 22.508], [8.314, 7.397, 19.862], [2.338, 5.068, 23.76], [2.987, 0.044, 24.522], [8.491, 9.059, 22.448], [6.394, 3.924, 22.775], [5.058, 3.573, 20.845], [2.403, 0.195, 14.679], [2.613, 6.752, 21.362], [10.266, 6.815, 24.403], [4.182, 8.982, 23.992], [6.544, 6.852, 18.968], [4.69, 8.924, 20.723], [4.64, 3.703, 24.838], [5.5, 0.063, 24.483], [8.027, 3.342, 23.821], [9.85, 3.601, 20.054], [0.133, 7.283, 21.1], [9.154, 5.554, 20.571], [2.782, 9.138, 19.606], [9.394, 1.847, 23.7], [8.063, 9.13, 16.631], [0.214, 0.398, 24.31], [3.485, 6.643, 19.053], [6.626, 3.636, 19.421], [6.836, 0.162, 22.857], [9.443, 8.86, 20.609], [5.06, 10.04, 14.828], [2.885, 7.396, 24.218], [1.696, 0.266, 22.789], [5.489, 7.018, 20.704], [1.302, 6.873, 23.011], [5.807, 8.817, 22.59], [0.32, 1.937, 22.19], [0.006, 5.076, 22.295], [0.844, 8.842, 23.126], [7.851, 5.216, 18.901], [1.678, 0.116, 19.074], [5.309, 2.08, 18.881], [7.554, 4.13, 21.179], [5.278, 4.95, 15.903], [6.178, 8.826, 16.097], [2.038, 9.784, 17.162], [3.501, 3.792, 14.648], [5.968, 7.554, 14.362], [2.749, 5.211, 15.722], [1.16, 2.154, 19.58], [2.662, 3.943, 18.447], [3.008, 1.133, 18.219], [0.801, 7.668, 11.897], [0.93, 1.257, 14.514], [7.686, 5.21, 14.328], [1.609, 7.317, 19.529], [0.387, 1.36, 12.926], [6.076, 5.691, 14.446], [0.245, 8.758, 18.802], [5.775, 7.157, 17.114], [2.776, 0.872, 20.764], [0.048, 0.622, 18.257], [5.288, 5.115, 18.788], [0.829, 3.862, 18.719], [5.069, 4.818, 13.303], [4.787, 9.305, 12.963], [7.876, 2.064, 19.058], [1.503, 2.803, 15.107]]}, "structure_after_r2SCAN": {"cell_angstrom": [10.5, 10.5, 30.0], "elements": "O O O Si O O Si Si O O O O O O Si O O Si Si O O O Si O O Si Si Si Si O O O Si Si O O O O O O O O O Si O Si O O O O O O Si Si Si O Si O Si O Si O O Si O Si Si O O O O O O O Hf Hf O O O Hf O O O Hf O Hf Hf O O O O Hf O Hf O O Hf O Hf O Hf O O Hf O Hf O O O O O O Hf O O O O Hf Hf Hf O O O O O Hf O Hf O O O Hf Hf Hf O O Hf O Hf O O O O O Mo O O O Zr O Zr O O O O O O Mo O Zr O Mo O O O O O Mo O Zr O O", "tags": "0101010001001100011110011111000000101000011100110011001110000000111100112121111221111222211111112111122221221222211122112221111212112112212211211111111111111111111111111111", "positions_angstrom": [[1.491, 1.993, 8.692], [2.573, 3.775, 10.317], [9.067, 2.102, 5.187], [2.603, 7.965, 16.492], [9.126, 8.83, 7.344], [2.65, 5.75, 12.079], [10.117, 4.784, 8.068], [3.852, 3.66, 6.356], [1.049, 8.034, 7.411], [3.339, 8.138, 12.59], [8.272, 7.332, 5.344], [5.706, 0.946, 7.914], [7.548, 2.11, 9.617], [0.198, 10.17, 8.781], [5.2, 6.271, 6.97], [8.322, 10.027, 5.149], [3.523, 3.583, 7.916], [0.798, 0.864, 9.642], [2.195, 4.225, 11.816], [0.583, 4.218, 12.031], [8.876, 8.817, 11.534], [2.605, 4.09, 5.443], [10.39, 8.672, 8.347], [1.957, 0.144, 10.543], [9.241, 6.141, 11.567], [8.586, 2.004, 10.874], [7.621, 9.828, 11.28], [9.757, 4.632, 11.222], [1.323, 4.971, 5.818], [8.034, 4.657, 5.54], [4.728, 7.453, 5.964], [4.507, 6.543, 8.418], [7.152, 0.854, 8.665], [3.943, 8.838, 6.26], [2.651, 7.377, 10.056], [4.949, 4.838, 6.266], [10.122, 4.654, 9.645], [9.481, 3.463, 7.364], [6.614, 1.457, 5.468], [8.233, 0.871, 7.446], [0.058, 4.29, 5.078], [7.288, 10.051, 9.671], [2.948, 3.304, 12.884], [3.826, 7.955, 9.116], [1.112, 4.947, 7.446], [1.286, 8.006, 5.798], [10.094, 1.571, 10.448], [3.892, 1.56, 9.652], [4.82, 10.1, 5.833], [6.773, 6.34, 7.231], [8.645, 3.49, 11.522], [10.118, 7.68, 9.576], [9.26, 3.594, 5.747], [5.319, 1.043, 6.323], [2.888, 2.742, 9.127], [1.127, 8.08, 15.843], [3.59, 0.218, 10.52], [9.29, 6.03, 7.429], [9.034, 8.709, 5.72], [0.013, 8.662, 5.07], [8.076, 6.075, 6.347], [2.578, 8.879, 5.41], [1.52, 6.485, 5.321], [8.101, 0.973, 5.823], [4.127, 0.471, 12.034], [2.351, 7.271, 11.662], [9.867, 7.601, 11.169], [2.506, 6.783, 17.578], [3.565, 8.89, 7.839], [4.25, 2.17, 5.927], [4.303, 9.272, 10.086], [8.018, 0.819, 11.841], [7.602, 5.11, 24.419], [10.7, 0.171, 15.713], [4.89, 5.347, 24.519], [4.7, 5.104, 20.822], [9.143, 9.961, 19.763], [3.991, 9.081, 22.459], [0.67, 3.104, 17.494], [5.007, 1.444, 24.558], [8.914, -0.005, 24.561], [4.085, 7.617, 15.926], [6.507, -0.037, 21.071], [4.481, 0.153, 16.374], [4.757, 1.884, 15.653], [7.672, 7.037, 23.732], [2.108, 3.303, 22.949], [5.968, 7.06, 24.952], [11.188, 3.227, 24.538], [6.398, 9.21, 12.121], [1.161, 10.019, 20.954], [4.452, 5.885, 17.201], [1.028, 5.244, 19.325], [10.578, 9.223, 17.088], [9.084, 1.005, 22.132], [6.196, 10.131, 17.348], [10.264, 8.818, 24.354], [6.707, 8.664, 19.384], [10.26, 1.226, 20.421], [3.193, 3.609, 21.192], [7.234, 0.123, 19.124], [8.731, 7.795, 25.125], [9.017, 5.92, 22.588], [9.88, 4.847, 24.112], [6.397, 1.694, 23.125], [4.192, 2.103, 20.007], [3.421, 1.854, 23.476], [5.6, 5.134, 22.704], [8.927, 7.099, 20.114], [3.036, 4.76, 23.956], [3.685, -0.264, 24.718], [9.189, 8.751, 22.643], [7.092, 3.616, 22.97], [5.728, 3.234, 21.034], [3.127, -0.257, 14.658], [3.238, 6.401, 21.537], [10.963, 6.507, 24.598], [4.88, 8.674, 24.188], [7.161, 6.623, 19.182], [5.313, 8.788, 20.905], [5.337, 3.394, 25.033], [6.198, -0.245, 24.678], [8.725, 3.034, 24.017], [10.55, 3.255, 20.279], [0.774, 6.944, 21.26], [9.829, 5.233, 20.74], [3.469, 8.708, 19.711], [10.092, 1.539, 23.895], [8.679, 8.78, 16.853], [0.912, 0.089, 24.506], [3.839, 5.823, 19.155], [7.312, 3.355, 19.601], [7.534, -0.146, 23.052], [10.108, 8.536, 20.781], [5.66, 9.656, 14.946], [3.583, 7.087, 24.414], [2.394, -0.042, 22.985], [5.907, 6.827, 20.786], [2.0, 6.565, 23.207], [6.505, 8.508, 22.785], [1.038, 1.603, 22.397], [0.699, 4.758, 22.492], [1.542, 8.534, 23.321], [8.528, 4.938, 19.093], [2.342, -0.253, 19.236], [5.995, 1.795, 19.014], [8.233, 3.83, 21.368], [6.213, 4.76, 16.374], [6.84, 8.469, 16.124], [2.7, 9.473, 17.231], [3.91, 3.379, 14.613], [6.977, 6.938, 14.724], [3.53, 4.767, 15.905], [1.825, 1.728, 19.812], [3.264, 3.356, 18.541], [3.678, 0.746, 18.399], [0.807, 7.718, 11.912], [1.531, 0.719, 14.598], [8.366, 4.353, 14.55], [2.252, 6.922, 19.692], [0.906, 0.869, 13.049], [6.857, 5.092, 14.748], [0.891, 8.404, 18.96], [6.219, 7.071, 17.432], [3.556, 0.426, 20.88], [0.755, 0.266, 18.395], [6.004, 4.885, 19.093], [1.487, 3.469, 18.9], [5.592, 4.313, 13.726], [4.693, 9.441, 13.094], [8.571, 1.774, 19.279], [2.069, 2.275, 15.183]]}, "run_times": ["melt and quench of 2 cells with the learned potential PET-MAD, 64 runs (172 atoms): 2,144 to 6,633 s each on 4 vCPUs (AMD EPYC, Intel Xeon).", "r²SCAN relaxation, 127 runs (172 atoms): 118 to 975 s each on 16 vCPUs (AMD EPYC, Intel Xeon).", "HSE06 single point, 4 runs (172 atoms): 532 to 841 s each on 16 vCPUs (AMD EPYC)."]}